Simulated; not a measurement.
{"formula": "Co2Ga2Ge", "space_group": "P-3m1", "property": "pair of antisites", "of": {"defect": "Ga and Ge on each other's sites", "charge": 0}, "method": {"name": "r²SCAN supercell, relaxed in a fixed cell", "program": "dft", "known_error": "It wasn't checked against measurement; in our tests larger cells changed it by up to 0.52 eV, and may change it by more where the two atoms aren't neighbours or leave their sites."}, "notes": ["Two nearby atoms of unlike elements, from among Co, Ga and Ge, were exchanged in a supercell of 60 atoms that repeats every 9.3 Å, and all atoms were relaxed in the fixed cell.", "The remaining notes are on the crystal's structure and ground state.", "r²SCAN puts the magnetic metals Cr, Fe and Co too low in energy beside many of their compounds, so one that has been made can seem unstable, most of all where that element is among its competing phases."], "structure": {"cell": {"a": 3.952, "c": 4.909}, "sites": [["Co", "2d", "1/3", "2/3", 0.137], ["Ga", "2d", "1/3", "2/3", 0.6334], ["Ge", "1a", 0, 0, 0]], "relaxed_in": "r²SCAN", "starting_structure": "a calculated one from the Alexandria database"}, "values": {"energy_to_exchange_two_nearby_atoms_eV": 0.13}, "ground_state": {"method": "r²SCAN", "program": "dft", "energy_above_hull_meV_per_atom": 16, "magnetic_order": "none"}, "notes_on_the_results": {"notes": ["The cheapest pair is Ga–Ge (2.91 Å), whose exchange takes 0.13 eV.", "The mean distance to the atoms that were nearest to each site goes from 2.55 to 2.55 Å with Ge on Ga's site (5 Co and 3 Ga, which end at 2.41 to 2.69 Å) and from 2.38 to 2.41 Å with Ga on Ge's site (6 Co).", "A learned potential (PET-OMat) gave DFT its first guess, and found no other low minimum by pushing the atoms around this pair, leaving aside any in which it goes back. Further pairs were relaxed only with that potential, which puts Co–Ga (2.44 Å), Co–Ga (2.47 Å), Co–Ga (2.54 Å) and Co–Ge (2.38 Å) higher, though it can misrank them."]}, "run_times": {"this_property": ["The learned potential PET-OMat, relaxations of a supercell with an antisite pair (60 atoms, 5 defect positions): 33 s on 16 vCPUs (AMD EPYC).", "r²SCAN relaxation in a fixed cell, 2 runs (60 atoms, 3×3×3 k-mesh, 4 steps): 64 to 82 s each on 16 vCPUs (AMD EPYC).", "r²SCAN single point, 3 runs (60 atoms): from 4.0 min (3×3×3 k-mesh, spin-polarised) to 6.6 min (196 k-points) on 16 vCPUs (AMD EPYC), summing to 15 min.", "r²SCAN single point, 2 runs (5 atoms): 6 s (324 k-points) and 18 s (2,352 k-points) on 4 vCPUs (AMD EPYC).", "Together these used 4.9 vCPU-hours.", "Its runs, timed or not, include those on the perfect crystal."]}}